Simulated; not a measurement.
{"formula": "CaCl2·6H2O", "space_group": "P321", "property": "second-order optical susceptibility", "method": {"name": "r²SCAN perturbation theory to third order, for the electrons at low frequency with the ions held, on the structure from r²SCAN+rVV10", "program": "The DFT code, with our own scripts for the figures over directions", "known_error": "In our tests on 17 crystals with gaps over 1.5 eV in r²SCAN, a main entry was typically 15% from the one measured with infrared light and at worst 3 times it, in NaNO₂, and small entries were far rougher."}, "notes": ["The response has local fields but no excitons, and keeps r²SCAN's own gap, which is about 5.6 eV on its k-mesh, though a mesh can miss the band edges.", "d is half of χ⁽²⁾, in Voigt's notation with x along a and z along c. Symmetry, and Kleinman's at low frequency, gives the entries that aren't listed, and all change sign in the inverted crystal.", "A powder's d is Kurtz and Perry's root mean square over orientations, which ignores phase matching. The largest d is a size, without its sign.", "Miller's ratio is the powder's d over the cube of the mean linear susceptibility.", "The groups that contain hydrogen are held in one orientation here. In a real crystal such groups often turn or are disordered, which can average their share of the effect away.", "The remaining notes are on the crystal's structure and ground state.", "The gap in r²SCAN+rVV10 is typically 20 to 30% too narrow, by our tests."], "structure": {"cell": {"a": 7.796, "c": 3.835}, "sites": [["Ca", "1a", 0, 0, 0], ["O", "3e", 0.3126, 0, 0], ["O", "3f", 0.7867, 0, 0.5], ["H", "6g", 0.0997, 0.4374, 0.8975], ["H", "6g", 0.1137, 0.7674, 0.4731], ["Cl", "2d", "1/3", "2/3", 0.5659]], "relaxed_in": "r²SCAN+rVV10", "starting_structure": "a measured one from the Crystallography Open Database"}, "values": {"powder_d_pm_per_V": 0.12, "largest_d_with_pump_and_harmonic_polarised_alike_pm_per_V": 0.17, "light_polarised_for_that_d": "along a", "d_pm_per_V": {"d11": 0.17}, "refractive_indices_for_light_polarised": {"across c": 1.577, "along c": 1.526}, "miller_ratio_pm_per_V": 0.04}, "measured": ["Measured: refractive index 1.5504 (single crystal, at 589 nm, in the basal plane).", "Measured: refractive index 1.4949 (at 589 nm, along c).", "Measured: refractive index 1.495 (antarcticite, single crystal, at 589 nm, along c).", "Measured: refractive index 1.55 (at 589 nm, in the basal plane, grain immersion in white light)."], "ground_state": {"method": "r²SCAN+rVV10", "program": "dft", "energy_above_hull_meV_per_atom": 0, "magnetic_order": "none"}, "run_times": {"this_property": ["r²SCAN DFPT Raman tensors and χ⁽²⁾ with their ground state (21 atoms, 16 k-points, 54-point k-mesh for the density and further k-points of its own for the field's response): 29 s on 16 vCPUs (AMD EPYC)."]}}